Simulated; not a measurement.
{"formula": "MgHg2Te3", "space_group": "Cc", "property": "surface energy and band edges", "of": {"face": "(0 1 0)", "termination": "MgHgTe2, with Hg2Te2 at 2.30 Å beneath it as cut"}, "method": {"name": "r²SCAN+rVV10 on a slab, with HSE06 for the band edges that are marked so", "program": "dft", "known_error": "In our tests on ten faces, ionisation energies were on average 0.4 eV off in HSE06 and 0.8 in r²SCAN, and up to 1.1 and 1.7 too low (MgO), and seven faces' affinities 0.3 and 0.4 eV off on average, and up to 0.9 and 1.2; the surface energy is untested."}, "notes": ["The cut breaks 3.3 Hg–Te (2.83 Å) and 3.3 Mg–Te (2.78 Å) bonds per nm², for the two new faces together.", "The slab is bare and stoichiometric. A learned potential (PET-OMat) chose its cut and starting positions, from which r²SCAN+rVV10 relaxed it, with its middle held. A reconstruction may have been missed.", "The remaining notes are on the crystal's structure and ground state.", "The ground state's two gaps alone don't show whether spin–orbit coupling has inverted the bands.", "Without spin–orbit coupling, a narrow gap in r²SCAN+rVV10 of a compound of Sb, Te, Hg or Tl can be too wide as well as too narrow.", "With spin–orbit coupling a gap in r²SCAN+rVV10 is usually too narrow, unless the bands are inverted, so it needn't be nearer the real one than the gap without."], "caution": "Some of these results are doubtful; see the notes after them.", "values": {"surface_energy_J_per_m2": 0.36, "ionisation_energy_eV": 5.32, "electron_affinity_eV": 4.65, "ionisation_energy_hse06_eV": 5.53, "electron_affinity_hse06_eV": 4.48, "gap_at_face_eV": 0.67, "tensile_surface_stress_averaged_over_directions_N_per_m": 0.4, "outer_atoms_move_out_from_slab_middle_A": {"Te": 0.25, "Mg": -0.59, "Hg": -0.6}}, "structure": {"cell": {"a": 7.952, "b": 13.764, "c": 7.976, "beta": 109.63}, "sites": [["Mg", "4a", 0, 0.0832, 0], ["Hg", "4a", 0.0017, 0.4171, 1.0021], ["Hg", "4a", 0.0029, 0.2491, 0.504], ["Te", "4a", 0.3723, 0.0841, 0.1258], ["Te", "4a", 0.3799, 0.252, 0.6274], ["Te", "4a", 0.3798, 0.4196, 0.1303]], "relaxed_in": "r²SCAN+rVV10", "starting_structure": "a calculated one from the Open Quantum Materials Database", "slab": {"atoms": 36, "thickness_A": 20.6, "surface_cell": {"a": 7.95, "b": 7.98, "gamma": 109.6}}}, "ground_state": {"method": "r²SCAN+rVV10", "program": "dft", "energy_above_hull_meV_per_atom": 13, "magnetic_order": "none"}, "notes_on_the_results": {"notes": ["The values leave out spin–orbit coupling, which takes the crystal's gap from 0.67 to 0.43 eV, and can move both band edges. If it inverts the bands, the real face may have states that cross the gap.", "Another cut of this face gives 0.3 J/m², as the mean of its two sides."]}, "run_times": {"this_property": ["The learned potential PET-OMat, first guess at the structure, which DFT may not use (12 atoms): 6 s on 4 vCPUs (Intel Xeon).", "The learned potential PET-OMat, screening and relaxations of candidate slabs, 3 runs (at most 128 atoms): from 54 s (1 face) to 6.2 min (15 faces) on 16 vCPUs, summing to 8.3 min.", "r²SCAN+rVV10 single point, 20 runs: from 22 s (24 atoms, 9 k-points, cell with vacuum) to 8.8 min (96 atoms, 21 k-points, cell with vacuum) on 16 vCPUs (AMD EPYC), summing to 39 min.", "r²SCAN+rVV10 single point, 4 runs: from 28 s (12 atoms, 80 k-points) to 1.8 min (24 atoms, 16 k-points, cell with vacuum) on 4 vCPUs, summing to 3.9 min.", "r²SCAN+rVV10 single point (24 atoms, 16 k-points, cell with vacuum): 4 s on one H100 GPU.", "r²SCAN+rVV10 relaxation in a fixed cell, 8 runs (cell with vacuum): from 25 s (24 atoms, 9 k-points, 4 steps) to 3.7 min (96 atoms, 3 k-points, 6 steps) on 16 vCPUs (AMD EPYC), summing to 13 min.", "r²SCAN+rVV10 relaxation in a fixed cell (24 atoms, 9 k-points, cell with vacuum, 6 steps): 2.8 min on 4 vCPUs (Intel Xeon Platinum 8488C).", "r²SCAN+rVV10 single point with band energies, 4 runs (cell with vacuum): from 89 s (36 atoms, 16 k-points, bands at 20 k-points) to 7.0 min (96 atoms, 8 k-points, bands at 11 k-points) on 16 vCPUs (AMD EPYC), summing to 14 min.", "r²SCAN+rVV10 single point with band energies, 2 runs (12 atoms, bands at 1 k-point): 29 s (36 k-points) and 44 s (60 k-points) on 4 vCPUs (AMD EPYC).", "HSE06 single point with band energies (12 atoms, 36 k-points, bands at 1 k-point): 2.7 min on 32 vCPUs (Intel Xeon).", "HSE06 single point, 3 runs (24 atoms, 9 k-points, cell with vacuum): 16 to 21 min each on 16 vCPUs (AMD EPYC), summing to 58 min.", "HSE06 single point (60 atoms, 3 k-points, cell with vacuum): 94 min on 32 vCPUs (Intel Xeon).", "Together these used 87 vCPU-hours and 4 s of an H100.", "These runs were for 6 cuts of its faces together."]}}